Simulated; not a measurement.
{"formula": "WFeIr2", "space_group": "Pmmm", "property": "Bader charges", "method": {"name": "r²SCAN, with Bader's analysis of the density", "program": "our DFT code", "known_error": "In our tests on over 100 crystals, our DFT code's and VASP's mean charges of an element differed by 0.01 e in the median, and by about 0.3 e at most, in perchlorates, where our DFT code's match a calculation with all the electrons."}, "notes": ["A Bader charge is not an oxidation state: in a salt it's usually smaller, and in an alloy it also counts how the atoms share the space.", "Our own script averages the atoms' charges, and gives any maximum of the density on a bond between two like atoms of a non-metal or metalloid to those atoms.", "Electrons between the atoms, as in an electride, count as an atom's unless the density has a maximum there.", "The values leave out spin–orbit coupling.", "The remaining notes are on the crystal's structure and ground state.", "r²SCAN puts the magnetic metals Cr, Fe and Co too low in energy beside many of their compounds, so one that has been made can seem unstable, most of all where that element is among its competing phases.", "r²SCAN can give a metal moments that are too large, or that the real one lacks, and can choose the wrong order."], "values": {"mean_charges_e": {"W": 1.04, "Fe": 0.62, "Ir": -0.83}, "mean_basin_volumes_Å3": {"W": 12.8, "Fe": 9.9, "Ir": 16.8}}, "structure": {"cell": {"a": 2.753, "b": 3.744, "c": 5.473}, "sites": [["W", "1a", 0, 0, 0], ["Fe", "1c", 0, 0, 0.5], ["Ir", "2t", 0.5, 0.5, 0.2568]], "relaxed_in": "r²SCAN", "starting_structure": "a calculated one from the Alexandria database"}, "ground_state": {"method": "r²SCAN", "program": "our DFT code", "energy_above_hull_meV_per_atom": 55, "magnetic_order": "ferromagnetic"}, "run_times": {"this_property": ["Our DFT code, r²SCAN single point with Bader charges (4 atoms, 3,744 k-points, spin-polarised): 37 s on 16 vCPUs (AMD EPYC)."]}}